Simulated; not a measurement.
{"formula": "Ni6Rh2Pt", "space_group": "C2/m", "property": "electric field gradients and quadrupole couplings", "method": {"name": "r²SCAN", "program": "our DFT code", "known_error": "These runs use our DFT code's usual PAW data, as the ground state did."}, "notes": ["The gradients are for atoms at rest. Vzz is the tensor's principal value of largest size. A coupling is the size of eQVzz/h, for the isotope's tabulated quadrupole moment Q (Stone, IAEA, INDC(NDS)-0833, 2021). A site's number counts its element's sites in the structure's order.", "Spin–orbit coupling is left out, which can move the gradients at and beside Pt. In our tests it moved some heavy elements' by next to nothing, and Bi's in Bi₂Se₃ by over half.", "We haven't compared a gradient at Pt with measurement, so the known error doesn't cover it.", "The gradients are those of the magnetic state, whose order, uneven filling of the orbitals or slight distortion can give a site a gradient or an asymmetry that the structure's symmetry forbids. Where it makes a site's atoms differ, the largest is given. An NQR line leaves out the hyperfine field of that order, which would split it.", "The remaining notes are on the crystal's structure and ground state.", "The magnetic orders were compared without spin–orbit coupling, which is strong on Rh, and can change which is lowest.", "r²SCAN can give a metal moments that are too large, or that the real one lacks, and can choose the wrong order."], "caution": "Some of these results are doubtful; see the notes after them.", "values": {"sites": {"Ni1": {"Vzz_1e21_V_per_m2": 0.77, "asymmetry": 0.92, "isotope": "61Ni", "quadrupole_coupling_size_MHz": 3.03, "highest_NQR_line_MHz": 1.72}, "Ni2": {"Vzz_1e21_V_per_m2": -2.29, "asymmetry": 0.14, "isotope": "61Ni", "quadrupole_coupling_size_MHz": 8.95, "highest_NQR_line_MHz": 4.49}, "Ni3": {"Vzz_1e21_V_per_m2": -1.16, "asymmetry": 0.66, "isotope": "61Ni", "quadrupole_coupling_size_MHz": 4.53, "highest_NQR_line_MHz": 2.43}, "Rh": {"Vzz_1e21_V_per_m2": 1.95, "asymmetry": 0.05}, "Pt": {"Vzz_1e21_V_per_m2": 5.7, "asymmetry": 0.44, "Vzz_axis": "at 45° to its shortest bond (to Ni)"}}}, "structure": {"cell": {"a": 8.052, "b": 3.66, "c": 7.684, "beta": 107.53}, "sites": [["Ni", "4i", 0.0038, 0, 0.3416], ["Ni", "4i", 0.3361, 0, 0.1177], ["Ni", "4i", 0.3384, 0, 0.4482], ["Rh", "4i", 0.3234, 0, 0.7647], ["Pt", "2a", 0, 0, 0]], "relaxed_in": "r²SCAN", "starting_structure": "a calculated one from the Alexandria database"}, "ground_state": {"method": "r²SCAN", "program": "our DFT code", "energy_above_hull_meV_per_atom": 20, "magnetic_order": "ferromagnetic"}, "notes_on_the_results": {"notes": ["By Löwdin's projections in our DFT code, Pt's d orbitals hold 9.01 electrons, and dxy + dx²−y² − (dxz + dyz)/2 − dz² is −0.04, with z along the axis of Vzz. These counts move charge from anions to cations, so they compare only between sites with like neighbours, and to about 0.03 electron. A positive imbalance makes Vzz more positive, but uneven p orbitals, which aren't counted, often outweigh it.", "The gradient at Pt is what is left of large parts that cancel.", "The gradient at Ni1, Ni2 and Ni3 is less sure than the known error says. In our repeats of gradients over 0.3 × 10²¹ V/m² that passed our other checks, our DFT code's and VASP's sizes differed by over a quarter at 17 of 48 sites of Ni, against 4% of the sites of most other elements.", "At Ni1, Ni2, Ni3 and Rh, a coarser mesh of k-points may change the gradient by up to a quarter, or by 0.04 × 10²¹ V/m² where it is small.", "Where the asymmetry is near 1, Vzz's sign and axis say little."]}, "run_times": {"this_property": ["Our DFT code, r²SCAN single point with electric field gradients (9 atoms, 3,888 k-points, spin-polarised): 5.1 min on 16 vCPUs (Intel Xeon).", "Our DFT code, r²SCAN single point with electric field gradients on a coarser k-mesh as a check (9 atoms, 1,944 k-points, spin-polarised): 3.0 min on 16 vCPUs (Intel Xeon).", "Our DFT code, r²SCAN single point (9 atoms, 960 k-points, spin-polarised): 90 s on 16 vCPUs (AMD EPYC).", "Together these used 2.6 vCPU-hours."]}}